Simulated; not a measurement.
{"formula": "W3Ru3Ir2", "space_group": "Pmmm", "property": "Bader charges", "method": {"name": "r²SCAN, with Bader's analysis of the density", "program": "our DFT code", "known_error": "In our tests on over 100 crystals, our DFT code's and VASP's mean charges of an element differed by 0.01 e in the median, and by about 0.3 e at most, in perchlorates, where our DFT code's match a calculation with all the electrons."}, "notes": ["Sites are numbered by element in the order of the structure's list, and are given only where an element's atoms differ by 0.05 e or more.", "A Bader charge is not an oxidation state: in a salt it's usually smaller, and in an alloy it also counts how the atoms share the space.", "Our own script averages the atoms' charges, and gives any maximum of the density on a bond between two like atoms of a non-metal or metalloid to those atoms.", "Electrons between the atoms, as in an electride, count as an atom's unless the density has a maximum there.", "The values leave out spin–orbit coupling."], "structure": {"cell": {"a": 3.847, "b": 3.88, "c": 7.773}, "sites": [["W", "1a", 0, 0, 0], ["W", "2r", 0, 0.5, 0.2562], ["Ru", "1c", 0, 0, 0.5], ["Ru", "1f", 0.5, 0.5, 0], ["Ru", "1h", 0.5, 0.5, 0.5], ["Ir", "2s", 0.5, 0, 0.2533]], "relaxed_in": "r²SCAN", "starting_structure": "a calculated one from the Alexandria database"}, "values": {"mean_charges_e": {"W": 0.88, "Ru": -0.24, "Ir": -0.95}, "charges_of_unlike_sites_e": {"W1": 0.76, "W2": 0.94, "Ru1": -0.14, "Ru2": -0.4, "Ru3": -0.19}, "mean_basin_volumes_Å3": {"W": 13.3, "Ru": 14.2, "Ir": 16.8}}, "ground_state": {"method": "r²SCAN", "program": "our DFT code", "energy_above_hull_meV_per_atom": 81, "magnetic_order": "none"}, "run_times": {"this_property": ["Our DFT code, r²SCAN single point with Bader charges (8 atoms, 800 k-points): 56 s on 4 vCPUs (Intel Xeon)."]}}